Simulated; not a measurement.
{"formula": "NaAgO", "space_group": "I4/mmm", "property": "orbital make-up of the electronic states", "method": {"name": "r²SCAN, with Löwdin's projections of the states", "program": "our DFT code", "known_error": "In our tests on 61 crystals, our DFT code and VASP agreed within 0.05 eV on a centre and 1 point on a share nine times in ten, but another choice of orbitals often changes a share by 10 to 60% of itself, and typically moves a centre by 0.1 eV, or by 0.3 for an early metal's d and 0.7 for a metal's p."}, "notes": ["Our DFT code projects the states on free atoms' orbitals, made orthogonal by Löwdin's method, and our own script averages over energy, so counts and shares are approximate.", "A shell's centre is the mean energy of the middle 80% of its filled states, over all its element's atoms, and its marks are the means around their 10% and 90% points. Its count includes its share of the bonds, so a formally empty shell has one too.", "What a shell has below the lowest energy that is counted, as in the 2s bands of N, O and F, is left out, so its count can be short.", "Energies are from the valence-band top, and states are counted down to −12 eV. A shell may have gaps between its marks, so its centre is a mean and needn't be a level. Weight in a distant band can pull a mark far out, and the centre too.", "The shares of the highest filled and the lowest empty state are means over any states that are degenerate with them. Those within 0.3 eV can differ, since a flatter band nearby can outweigh that state.", "The remaining notes are on the crystal's structure and ground state.", "r²SCAN puts Cu's and Ag's filled d levels too high, so such a compound's gap is typically 0.8 to 1.5 eV too narrow, and can close."], "caution": "Some of these results are doubtful; see the notes after them.", "values": {"filled_shells": {"Ag 4d": {"electrons_per_atom": 9.7, "centre_eV": -3.28, "lower_mark_eV": -4.7, "upper_mark_eV": -1.3}, "O 2p": {"electrons_per_atom": 5.2, "centre_eV": -2.42, "lower_mark_eV": -4.9, "upper_mark_eV": -0.6}}, "shares_within_0.3_eV_of_the_valence_band_top_percent": {"O 2p": 43, "Ag 4d": 41, "the rest": 17}, "shares_within_0.3_eV_of_the_conduction_band_bottom_percent": {"Ag 4d": 23, "O 2p": 18, "the rest": 60}, "shares_of_the_highest_filled_state_percent": {"O 2p": 44, "Ag 4d": 43, "the rest": 13}, "shares_of_the_lowest_empty_state_percent": {"Ag 4d": 25, "O 2p": 13, "the rest": 62}}, "structure": {"cell": {"a": 9.426, "c": 4.6}, "sites": [["Na", "8i", 0.3405, 0, 0], ["Ag", "8h", 0.3421, 0.3421, 0], ["O", "8j", 0.1903, 0.5, 0]], "relaxed_in": "r²SCAN", "starting_structure": "a measured one from the Crystallography Open Database"}, "ground_state": {"method": "r²SCAN", "program": "our DFT code", "energy_above_hull_meV_per_atom": 0, "magnetic_order": "none"}, "notes_on_the_results": {"notes": ["The rest of the states lies in shells that aren't named, such as most elements' outer s, or in no orbital, as between the atoms. At the conduction-band bottom it is so large that the named shells are a poor description. Most metals' empty p shells aren't projected on, so their neighbours' counts and shares take in part of that weight."]}, "run_times": {"this_property": ["Our DFT code, r²SCAN single point with density of states (12 atoms, 6×6×6 k-mesh, 14×14×14 k-mesh for the density of states): 19 s on 16 vCPUs (AMD EPYC)."]}}